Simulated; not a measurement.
{"formula": "NaCaLuH6", "space_group": "P-6", "property": "effective masses", "method": {"name": "r²SCAN without spin–orbit coupling or phonons, as the bare bands' conductivity masses, averaged over each edge's carriers at 300 K", "program": "The DFT code and BoltzTraP2 26.3.1", "known_error": "In our tests against HSE06 with spin–orbit coupling, r²SCAN's mean masses were 8% off for the electrons of 12 semiconductors and 13% off for the holes of nine, which were mostly too light."}, "notes": ["A carrier's mass is the harmonic mean over directions.", "The distance to the next band is the least at one k-point, among the states within 0.1 eV of the edge.", "Coordinates of k are in the reciprocal axes of the conventional cell.", "The remaining notes are on the crystal's structure and ground state.", "The gap in r²SCAN is typically 20 to 30% too narrow, by our tests."], "structure": {"cell": {"a": 5.748, "c": 3.382}, "sites": [["Na", "1a", 0, 0, 0], ["Ca", "1c", "1/3", "2/3", 0], ["Lu", "1f", "2/3", "1/3", 0.5], ["H", "3j", 0.4281, 0.1033, 0], ["H", "3k", 0.059, 0.6895, 0.5]], "relaxed_in": "r²SCAN", "starting_structure": "a calculated one, made by putting other elements into a structure from the Materials Project or the Crystallography Open Database and relaxing it with the learned potential PET-OMat"}, "values": {"electron_mass_mₑ": 1.1, "electron_masses_by_direction_mₑ": {"in the ab plane": 1.9, "along c": 0.57}, "electron_density_of_states_mass_mₑ": 3.4, "effective_density_of_conduction_states_at_300_K_per_cm3": 1.6e+20, "conduction_bottom_at": "near k = (0.32, 0.32, 0.32)", "distance_to_the_next_conduction_band_eV": 0.65, "hole_mass_mₑ": 1.7, "hole_masses_by_direction_mₑ": {"in the ab plane": 1.8, "along c": 1.7}, "hole_density_of_states_mass_mₑ": 4.2, "effective_density_of_valence_states_at_300_K_per_cm3": 2.1e+20, "valence_top_at": "M", "distance_to_the_next_valence_band_eV": 0.18}, "ground_state": {"method": "r²SCAN", "program": "dft", "energy_above_hull_meV_per_atom": 0, "magnetic_order": "none"}, "run_times": {"this_property": ["r²SCAN single point with band energies, 3 runs (9 atoms, 112 k-points): from 3 s (bands at 1 k-point) to 9 s (bands at 63 k-points) on 4 vCPUs (Intel Xeon), summing to 20 s.", "r²SCAN single point with band energies, 3 runs (9 atoms, 112 k-points): from 4 s (bands at 320 k-points) to 11 s (bands at 274 k-points) on 16 vCPUs, summing to 20 s.", "BoltzTraP2, band interpolation and Boltzmann transport (9 atoms, 3 bands, 549 irreducible k-points): 7 s on 4 vCPUs (AMD EPYC).", "Together these used 7.1 vCPU-minutes."]}}